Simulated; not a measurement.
{"formula": "ScHf3Pt2", "space_group": "Pmc2_1", "property": "Bader charges", "method": {"name": "r²SCAN, with Bader's analysis of the density", "program": "our DFT code", "known_error": "In our tests on over 100 crystals, our DFT code's and VASP's mean charges of an element differed by 0.01 e in the median, and by about 0.3 e at most, in perchlorates, where our DFT code's match a calculation with all the electrons."}, "notes": ["Sites are numbered by element in the order of the structure's list, and are given only where an element's atoms differ by 0.05 e or more.", "A Bader charge is not an oxidation state: in a salt it's usually smaller, and in an alloy it also counts how the atoms share the space.", "Our own script averages the atoms' charges, and gives any maximum of the density on a bond between two like atoms of a non-metal or metalloid to those atoms.", "Electrons between the atoms, as in an electride, count as an atom's unless the density has a maximum there.", "The values leave out spin–orbit coupling."], "structure": {"cell": {"a": 4.569, "b": 8.095, "c": 6.563}, "sites": [["Sc", "2a", 0, 0.0678, 0], ["Hf", "2a", 0, 0.3315, 0.355], ["Hf", "2b", 0.5, 0.1656, 0.6702], ["Hf", "2b", 0.5, 0.4285, 0.021], ["Pt", "2a", 0, 0.3421, 0.7594], ["Pt", "2b", 0.5, 0.161, 0.2657]], "relaxed_in": "r²SCAN", "starting_structure": "a calculated one from the Alexandria database"}, "values": {"mean_charges_e": {"Sc": 1.55, "Hf": 1.48, "Pt": -3.0}, "charges_of_unlike_sites_e": {"Hf1": 1.51, "Hf2": 1.49, "Hf3": 1.45}, "mean_basin_volumes_Å3": {"Sc": 11.8, "Hf": 15.4, "Pt": 31.7}}, "ground_state": {"method": "r²SCAN", "program": "our DFT code", "energy_above_hull_meV_per_atom": 0, "magnetic_order": "none"}, "run_times": {"this_property": ["Our DFT code, r²SCAN single point with Bader charges (12 atoms, 360 k-points): 3.1 min on 4 vCPUs (Intel Xeon)."]}}